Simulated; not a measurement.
{"property": "core-level binding energies and their shifts (XPS)", "surface": "bare Co(0001)", "species": "O (oxygen atom), adsorbed whole. It is bonded to 3 Co of the surface, in a hollow with an atom of the next layer beneath it.", "structure_from": "r²SCAN+rVV10 in our DFT code relaxed it, after a search with a learned potential. It's the lowest structure found in which the adsorbate stays whole, and its reactions, which may lead lower, weren't searched for. In that functional it lies at -5.63 eV from the clean slab and the free adsorbate.", "series": ["Core levels after adsorption of single atoms on bare Co(0001), changing the element", "Core levels after adsorption of OHx on bare Co(0001), changing the number of H", "Core levels after adsorption of O on the close-packed faces of bare metals, changing the metal", "Core levels after adsorption of O on the metals, nitrides and oxides that meet in selective deposition, changing the surface"], "slab": "The slab was cut from the bulk crystal, with 4 atomic layers. The lowest 2 are held at the bulk's places. Here its cell has 64 Co and O in all, on 0.84 nm², which makes 1.19 of the added species per nm².", "definition": "A binding energy is the energy that takes one electron out of that atom's core shell, with the other electrons relaxed and the nuclei held, as in the main line of an X-ray photoelectron spectrum (XPS). It counts from the Fermi level. For a shift from a gas, the clean face's work function is added. A shift is this line less the other, so that a positive one is a higher binding energy. Its initial-state part is the change in the depth of the shell's Kohn–Sham level without a hole, and its final-state part is the rest, which is negative where the hole is better screened. Satellites, multiplets and vibrations are left out.", "method": "Plane-wave PAW DFT in VASP 6.6.1, in r²SCAN, RPBE and PBEsol, all on that one structure, with a cutoff of 450 eV, real-space projectors, Gaussian smearing of 0.15 eV, a shifted 3×3 mesh, and the Coulomb kernel cut off across the vacuum. The PAW files are Co and O. Each energy is the difference of two self-consistent total energies, with and without the hole (ΔSCF). The hole is spherical and has no spin, and the rest of the core is frozen. The runs are spin-polarised, with a free moment. The electron goes to the Fermi level. Our own classical correction, for a charge and its mirror image with the calculated dipole, takes out the repulsion of the hole's periodic images. Charges are Bader's, from critic2, and count the hole's own. They're only a rough guide to a shift, since a hole makes its atom's basin swell, and the border between two atoms of one element moves easily. So a species' gain of Bader electrons overstates what the hole draws from the slab, most of all where its atom is bonded to the surface. A bond here is a distance within about 0.4 Å of the sum of two covalent radii.", "scale": "The calculation gives only differences, so each functional is made to match one measured line of each element, which no shift depends on: O 1s at 539.9 eV in H2O gas (as given by Ozaki et al., 2016); Co 2p3/2 at 778.06 eV from the Fermi level in CoTe₂ (as given by Shelke et al., 2025).", "known_errors": "Our lab check was on faces of metals, clean and with atoms or small molecules. r²SCAN missed 19 measured shifts of the substrate's own top atoms by 0.07 eV on average, or 20% of their mean size (RPBE by 0.06 eV and PBEsol by 0.06 eV), and by 0.1 at most, and had the right sign in 15 of the 15 of 0.2 eV or more. It missed 34 binding energies by 0.20 eV on average, or 0.05% (RPBE by 0.26 eV and PBEsol by 0.27 eV), and by 0.7 at most. In a change of those from one species or surface to another it missed by 0.29 eV, or 23% of the changes' mean size. That met our own marks. The scale of Co is set in a metallic crystal, and carries over to other materials less well. On such scales r²SCAN's binding energies of gases were off from measurements by -0.1 to +0.1 eV for Sn, -1.2 to -0.3 eV for Ti, -1.1 to -0.3 eV for Cr, +0.3 to +0.4 eV for Fe and +0.2 to +0.9 eV for Co (at most 0.3%), and no other element was tested. A distance between such a line and another element's has that error too, and shifts between like compounds should be surer. On the molecules by which we chose the PAW files, r²SCAN's shifts differed on average from those of all-electron PySCF, whose whole core relaxes, by 0.03 eV for O (2%; 8 molecules; 0.05 eV in the final-state part alone) and 0.04 eV for Co (5%; 2 molecules; 0.17 eV in the final-state part alone). In tests on Al, Cu or Ru, a line moved by 0.02 eV on average and 0.07 at most with the holes twice as far apart, at the same coverage (6 holes, in PBEsol); by 0.01 eV on average and 0.02 at most with a finer k-mesh (6 holes, in PBEsol); by 0.04 eV on average and 0.14 at most with a cutoff of 600 eV and exact projectors (6 holes, in r²SCAN). At the top of a tall species the holes' distance moved one by 0.11 eV. No thicker slab of a metal was tested. No shift of a surface species from a free molecule was checked against measurements, and such a one also has the error of the face's vacuum level. The lines are for this coverage, and include the field of the species in the other cells. In three PBEsol tests outside metals, a quarter of the coverage moved a line by 0.14 to 0.37 eV, or 14 to 27% of the species' change to the vacuum level. A line also depends on its structure: bonds 0.02 Å shorter moved one molecule's Hf 4f by 0.22 eV.", "substrate": {"about": "Its own lines are of a hole in a supercell of 36 atoms of the bulk crystal, at the slab's calculated lattice. The scales' crystals have lattices of their own, so even a pure metal's line can differ a little from the one that sets its scale.", "binding_energy_eV": {"Co 2p3/2": {"r²SCAN": 778.42, "RPBE": 778.29, "PBEsol": 778.35}}, "clean_face's_work_function_eV": {"r²SCAN": 5.01, "RPBE": 4.78, "PBEsol": 5.1}, "work_function_with_the_species_in_r²SCAN_eV": 5.18}, "lines": [{"line": "O 1s", "atom": "O1", "which_is": "O, bonded to 3 Co of the surface", "atoms_like_it_with_itself": 1, "bond_lengths_ang": {"surface Co": [1.85, 1.85, 1.85]}, "height_over_the_clean_face's_outermost_heavy_atom_ang": 1.2, "binding_energy_eV": {"r²SCAN": 529.2, "RPBE": 529.53, "PBEsol": 529.76}, "shifts": [{"from": "free H2O's O bonded to 2 H", "eV": {"r²SCAN": -5.68, "RPBE": -5.59, "PBEsol": -5.03}, "initial-state_part_in_r²SCAN_eV": 0.73, "final-state_part_in_r²SCAN_eV": -6.41}], "in_r²SCAN": {"bader_charge_without_and_with_the_hole_e": [-0.96, -0.71], "species'_gain_of_bader_electrons_with_the_hole": 0.74, "moment_without_and_with_the_hole_muB": [0.19, 0.1], "correction_for_the_hole's_images_already_included_eV": 0.0}}, {"line": "Co 2p3/2", "atom": "Co2", "which_is": "surface Co bonded to 9 Co, and to O of the species", "atoms_like_it_with_itself": 3, "bond_lengths_ang": {"Co": "2.43 to 2.56", "species O": [1.85]}, "height_over_the_clean_face's_outermost_heavy_atom_ang": 0.1, "doubt": "The atom has a moment, so its measured line is split by the hole's spin, and this is only about the mean of those parts.", "binding_energy_eV": {"r²SCAN": 778.44, "RPBE": 778.31, "PBEsol": 778.35}, "shifts": [{"from": "the substrate's own line", "eV": {"r²SCAN": 0.03, "RPBE": 0.02, "PBEsol": 0.0}, "initial-state_part_in_r²SCAN_eV": 0.0, "final-state_part_in_r²SCAN_eV": 0.03}], "in_r²SCAN": {"bader_charge_without_and_with_the_hole_e": [0.25, 0.1], "moment_without_and_with_the_hole_muB": [1.87, 0.56], "correction_for_the_hole's_images_already_included_eV": 0.0}}], "agreement_of_the_functionals": {"shifts_whose_sign_they_agree_on": 1, "shifts_whose_sign_they_disagree_on": 0, "other_shifts_within_0.1_eV_of_zero_in_one_or_more": 1, "their_mean_span": "0.34 eV, or 12% of the shifts' mean size"}, "clean_face's_top_atoms'_binding_energies_in_r²SCAN_eV": ["Co bonded to 9 Co, 0.0 Å deep: 778.28", "Co bonded to 12 Co, 1.9 Å deep: 778.47"], "structure": {"about": "In Å, with z along the outward normal. The atoms with lines are numbered, and the rest of the species and the slab's nearest atoms follow.", "cell_ang": [[9.853, 0.0, 0.0], [-4.927, 8.533, 0.0], [0.0, 0.0, 18.0]], "atoms": ["O1 0.00 0.00 0.00", "Co2 1.27 -0.74 -1.11", "Co -1.29 -0.73 -1.12", "Co -0.01 1.48 -1.12", "Co 2.47 -2.85 -1.21", "Co 3.70 -0.71 -1.21", "Co 1.22 -2.12 -3.12", "Co 2.44 0.00 -3.12", "Co -0.01 0.01 -3.10", "Co -0.01 -2.88 -1.21", "Co 2.49 1.44 -1.21", "Co -2.51 1.45 -1.22", "Co 3.68 -2.13 -3.13", "Co -1.24 -2.12 -3.12", "Co 1.21 2.13 -3.12"]}, "run_times": ["the ground state of a slab in VASP, in PBEsol and then RPBE and then r²SCAN (65 atoms): 3,931 s on 16 vCPUs (Intel Xeon).", "a core hole of a slab in VASP, in PBEsol and then RPBE and then r²SCAN, 2 runs (65 atoms): 3,692 to 4,177 s each on 16 vCPUs (AMD EPYC)."]}